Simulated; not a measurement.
{"formula": "VC10O6N3H8", "space_group": "C2", "property": "effective masses", "method": {"name": "r²SCAN+rVV10 without spin–orbit coupling or phonons, as the bare bands' conductivity masses, averaged over each edge's carriers at 300 K", "program": "The DFT code and BoltzTraP2 26.3.1"}, "notes": ["A carrier's mass is the harmonic mean over directions.", "The distance to the next band is the least at one k-point, among the states within 0.1 eV of the edge.", "Coordinates of k are in the reciprocal axes of the conventional cell.", "The remaining notes are on the crystal's structure and ground state.", "In a crystal of molecules, the gap in r²SCAN+rVV10 was typically 35 to 45% narrower than by G₀W₀ in our tests."], "values": {"electron_mass_mₑ": 6.4, "electron_masses_by_direction_mₑ": {"at 7° from c": 3.0, "at 7° from the normal to the bc plane": 12, "along b": 20}, "electron_density_of_states_mass_mₑ": 8.3, "effective_density_of_conduction_states_at_300_K_per_cm3": 6e+20, "conduction_bottom_at": "near k = (0.35, 0, 0.08)", "distance_to_the_next_conduction_band_eV": 0.42, "hole_mass_mₑ": 6.3, "hole_masses_by_direction_mₑ": {"at 5° from the normal to the bc plane": 2.8, "along b": 14, "at 5° from c": 24}, "hole_density_of_states_mass_mₑ": 8.2, "effective_density_of_valence_states_at_300_K_per_cm3": 5.9e+20, "valence_top_at": "Γ", "distance_to_the_next_valence_band_eV": 0.07}, "structure": {"cell": {"a": 9.248, "b": 12.261, "c": 6.331, "beta": 131.18}, "sites": [["V", "2a", 0, -0.003, 0], ["C", "2a", 0, 0.389, 0], ["C", "2b", 0, 0.8152, 0.5], ["C", "4c", 0.0433, 0.6438, 0.4451], ["C", "4c", 0.0732, 0.2196, 0.9051], ["C", "4c", 0.0745, 0.3327, 0.8987], ["C", "4c", 0.1503, 0.1402, 0.8201], ["O", "4c", 0.1221, 0.0394, 0.85], ["O", "4c", 0.1728, 0.9224, 0.2607], ["O", "4c", 0.2313, 0.168, 0.7358], ["N", "2a", 0, 0.1674, 0], ["N", "4c", 0.068, 0.7511, 0.4131], ["H", "2a", 0, 0.4774, 0], ["H", "2b", 0, 0.9032, 0.5], ["H", "4c", 0.092, 0.5783, 0.3926], ["H", "4c", 0.1295, 0.7804, 0.3366], ["H", "4c", 0.1342, 0.3739, 0.8195]], "relaxed_in": "r²SCAN+rVV10", "starting_structure": "a measured one from the Crystallography Open Database"}, "ground_state": {"method": "r²SCAN+rVV10", "program": "dft", "energy_above_hull_meV_per_atom": 183, "magnetic_order": "none"}, "notes_on_the_results": {"notes": ["The remaining notes are on the crystal's structure and ground state.", "Its volume ends 6% smaller than in the measured structure from which it began. The calculation leaves out thermal and zero-point expansion."], "on_the_method": {"known_error": "We have no test on crystals of molecules or on bands as narrow as its electrons' and holes', whose masses depend strongly on the functional, and whose real carriers often hop as small polarons."}}, "run_times": {"this_property": ["r²SCAN+rVV10 single point with band energies, 5 runs (28 atoms, 36 k-points): from 8 s (bands at 5 k-points) to 29 s (bands at 320 k-points) on 16 vCPUs (AMD EPYC), summing to 96 s.", "r²SCAN+rVV10 single point with band energies (28 atoms, 36 k-points, bands at 1 k-point): 13 s on 4 vCPUs (AMD EPYC).", "BoltzTraP2, band interpolation and Boltzmann transport (28 atoms, 5 bands, 316 irreducible k-points): 4 s on 4 vCPUs (AMD EPYC).", "Together these used 27 vCPU-minutes."]}}